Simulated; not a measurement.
{"conductor": "CuAl2 (θ phase)", "grain_boundary": "asymmetric 43° boundary (-5 -3 4)/(0 -1 3)", "series": ["Asymmetric high-angle grain boundaries in CuAl2 (θ phase)"], "method_of_the_energies": "Plane-wave PAW DFT in our DFT code, at 0 K, without vibrations or spin–orbit coupling. The periodic cell has 246 atoms, and two boundaries about 16 Å apart, which an inversion makes alike. r²SCAN relaxed its atoms (to 0.015 eV/Å, on a coarser mesh, and without the program's test for saddles) and its third vector. The energies are single points on a mesh of 84 k-points in the whole zone, in 2 layers along the normal, with a Gaussian smearing of 0.15 eV extrapolated to none, and with the search for lower electronic states on. Those in PBEsol and RPBE are on r²SCAN's structures, scaled evenly to each method's own bulk volume. The plane waves fade out smoothly around 450 eV in r²SCAN, 450 eV in PBEsol and 450 eV in RPBE. The boundary's energy is the excess over the perfect crystal, strained as each grain is, on the same k-points in the plane, so that much of their error cancels.", "method_of_the_resistance": "Landauer transmission at zero bias between two semi-infinite perfect crystals, from plane-wave PAW DFT in our DFT code, in r²SCAN, PBEsol and LAK (the meta-GGA of Lebeda, Aschebrock and Kümmel), all on one structure. The junction's potential comes from a slab of 353 atoms, with about 15 Å or more of each crystal, k-points that span 38 Å or more, a Gaussian smearing of 0.1 eV and no search for lower electronic states. Each crystal's potential comes from a bulk run of its own. The plane waves fade out smoothly around 450 eV in r²SCAN, 360 eV in PBEsol and 570 eV in LAK. The conductance per area, G, is averaged over the electrons' energies at 300 K, with the atoms at rest, and is summed over 42 inequivalent k-points in r²SCAN, on a fixed mesh of 10×8. With G₁ and G₂ the perfect crystals' ballistic conductances, the specific resistance is 1/G − (1/G₁ + 1/G₂)/2, a formula that takes the arriving electrons' directions to be randomised. 1 fΩ m² is 10⁻¹⁵ Ω m². The junction is one boundary of the periodic cell, cut midway to the next on each side, and not relaxed again. The program's second, refined self-consistent run was left out.", "structure_found_by": "Learned potentials only proposed the structures. 4 independent searches, and one more from their best, made 16,286 trials on the learned NEP89 and PET-MAD-XS, many with annealing, that varied the grains' slide and the boundary's number of atoms, and exchanged unlike atoms, at the crystal's own composition. The learned PET-MAD ranked the best, and another learned potential annealed the lowest again. r²SCAN relaxed 15 candidates, and this is the lowest that ended soundly, as the relaxation's mesh ranked them. No larger repeat was tried, and the search kept the boundary to a layer about 10 Å thick.", "tests": "These tests began from our usual meshes, which have a single layer of k-points along the normal. We tested one randomly drawn high-angle boundary in each of nine conductors, in r²SCAN. Grains about 1.7 times as thick changed the energy by at most 3%. Outside MoSi2, they changed the resistance by 4% in Cu and by under 2% in the rest. In six, 18 Å of each crystal in place of 11, and a finer sum over k-points, each changed the resistance by under 1%. MoSi2's changed by 7% with a longer slab and by 2% with a finer sum. Searches twice as long, from other seeds, changed the energy by at most 1.9% for eight boundaries in elemental metals and eight in compounds, but two of their resistances by 5 and 9%. For one boundary each in CoAl, RhAl, IrAl, NiSi and NiSi2, 22 Å of each crystal in place of 15 changed the resistance by at most 0.4%, though a crystal's potential had strayed by up to 0.5 eV. On 15 ordered grain boundaries in 11 conductors, 25 Å of each crystal in the slab changed the resistance by at most 0.5%. As a second code, SIESTA with TBtrans repeated 21 of our smaller general boundaries and faults in PBEsol, on the same structures and by the same formula. Of those, 9 had guests, and all were drawn at random. Our DFT code's whole resistance differed from SIESTA's by a median 0.9%, and by at most 19%.", "lab_check": "We found no usable measurement of the resistance of a boundary or fault in such a compound. On elemental metals' clean boundaries this method missed its lab check, as in earlier studies, since real polycrystals resisted up to several times as much. These energies haven't been compared with measurements.", "geometry": {"chosen": "At random, from the boundaries with unlike planes on the two sides that fit a small periodic cell, are turned by over 15° and lie over 10° from a symmetric one. It stands for a general boundary, but isn't a draw from a real film's.", "lower grain": {"plane": "(-5 -3 4)", "along_x": "[1 -3 -1]"}, "upper grain": {"plane": "(0 -1 3)", "along_x": "[1 -3 -1]"}, "disorientation_deg": 43, "that_smallest_equivalent_rotation's_axis_from_the_boundary's_normal_deg": 90, "largest_strain_of_either_grain_in_the_plane_percent": 0.58, "r²SCAN_lattice_constants_A": [6.001, 6.001, 4.8]}, "energy_J_m2": {"r²SCAN": 0.46, "PBEsol": 0.48, "RPBE": 0.4}, "resistance": {"r²SCAN": {"specific_resistance_fOhm_m2": 0.884, "conductance_per_fOhm_m2": 0.5348, "perfect_crystal's_ballistic_conductance_per_fOhm_m2": {"lower grain": 0.963, "upper grain": 1.07}, "percent_of_channels_reflected": {"lower grain": 44.4, "upper grain": 50.1}, "percent_that_must_reflect_for_want_of_a_channel_at_the_same_wavevector_of_this_cell": {"lower grain": 1.0, "upper grain": 11.0}, "change_in_the_resistance_on_every_other_k_point_percent": 5.7}, "PBEsol": {"specific_resistance_fOhm_m2": 0.822, "conductance_per_fOhm_m2": 0.5629, "perfect_crystal's_ballistic_conductance_per_fOhm_m2": {"lower grain": 0.997, "upper grain": 1.1}, "percent_of_channels_reflected": {"lower grain": 43.5, "upper grain": 49.0}, "percent_that_must_reflect_for_want_of_a_channel_at_the_same_wavevector_of_this_cell": {"lower grain": 1.0, "upper grain": 11.0}, "change_in_the_resistance_on_every_other_k_point_percent": 4.9}, "LAK": {"specific_resistance_fOhm_m2": 0.918, "conductance_per_fOhm_m2": 0.5201, "perfect_crystal's_ballistic_conductance_per_fOhm_m2": {"lower grain": 0.945, "upper grain": 1.05}, "percent_of_channels_reflected": {"lower grain": 45.0, "upper grain": 50.5}, "percent_that_must_reflect_for_want_of_a_channel_at_the_same_wavevector_of_this_cell": {"lower grain": 1.0, "upper grain": 11.0}, "change_in_the_resistance_on_every_other_k_point_percent": 5.4}}, "its_range_across_methods_as_percent_of_their_mean": 11.0, "resistivity_that_one_such_boundary_across_a_line_every_10_nm_would_add_uOhm_cm": {"r²SCAN": 8.84, "PBEsol": 8.22, "LAK": 9.18}, "resistance_over_that_of_a_wall_that_scatters_every_electron_at_random": {"r²SCAN": 0.9, "PBEsol": 0.86, "LAK": 0.91}, "copper_by_the_same_methods": {"of": "the mean of six asymmetric high-angle grain boundaries", "specific_resistance_fOhm_m2": {"r²SCAN": 0.185, "PBEsol": 0.184, "LAK": 0.19}, "this_one's_over_that": {"r²SCAN": 4.8, "PBEsol": 4.5, "LAK": 4.8}}, "another_form_of_this_boundary": {"about": "In r²SCAN, the highest form on which one of the searches ended, as the relaxation's mesh ranked them.", "energy_J_m2": 0.48, "specific_resistance_fOhm_m2": 0.881}, "the_boundary": {"about": "In r²SCAN, against the perfect crystal with as many atoms. An atom is disturbed if its dozen or so nearest neighbours lie, as a root mean square, over 0.24 Å from their places on either side, where one of the wrong element counts as missing.", "repeat's_area_A2": 111.2, "excess_volume_A3_per_A2": 0.04, "disturbed_atoms_per_nm2": 45.0, "thickness_of_their_layer_A": 7.6, "change_in_pairs_within_2.96_A_per_nm2": {"Al–Al": 27.0, "Al–Cu": -0.9, "Cu–Cu": -0.9}, "shortest_distances_A": {"Al–Al": {"here": 2.55, "in_the_bulk": 2.7}, "Al–Cu": {"here": 2.29, "in_the_bulk": 2.56}, "Cu–Cu": {"here": 2.34, "in_the_bulk": 2.4}}, "roomiest_hole's_distance_to_its_atoms_A": {"here": 2.21, "in_the_bulk": 1.85}}, "structure": {"repeat_in_the_plane_A": [[9.7878, 0.0, 0.0], [3.7171, 11.3644, 0.0]], "lower_crystal": {"fills_the_heights_below_A": 0.0, "vectors_A": [[-9.7878, 0.0, 0.0], [-3.7171, -11.3644, 0.0], [3.0798, 3.7067, 0.7785]], "atoms_A": [["Cu", 7.948, -0.989, 0.389], ["Cu", 7.362, 0.744, 1.947], ["Al", 4.897, -1.019, -2.544], ["Al", 9.157, 1.263, 0.209], ["Al", 7.99, -0.387, -2.089], ["Al", 6.064, 0.632, -0.247]]}, "atoms_between_A": [["Al", 7.45, 10.735, 0.236], ["Al", 9.181, 1.253, 0.254], ["Cu", 4.92, 4.69, 0.362], ["Cu", 11.639, 10.37, 0.375], ["Al", 9.15, 4.343, 0.557], ["Al", 3.719, 2.456, 0.567], ["Al", 2.437, 4.968, 0.982], ["Al", 6.791, 3.072, 1.037], ["Cu", 7.989, 8.409, 1.178], ["Cu", 1.254, 2.749, 1.192], ["Al", 12.173, 8.008, 1.247], ["Al", 6.795, 6.124, 1.354], ["Al", 5.534, 8.65, 1.674], ["Al", 9.851, 6.766, 1.849], ["Cu", 4.323, 6.383, 1.93], ["Cu", 7.349, 0.758, 1.963], ["Al", 1.815, 0.445, 2.078], ["Al", 9.846, 9.886, 2.126], ["Al", 12.971, 10.519, 2.488], ["Al", 4.896, 1.063, 2.558], ["Cu", 7.409, 10.174, 2.703], ["Cu", 10.436, 4.449, 2.795], ["Al", 4.901, 4.079, 2.904], ["Al", 9.234, 2.215, 2.913], ["Al", 7.948, 4.722, 3.325], ["Cu", 3.693, 8.174, 3.342], ["Al", 2.539, 2.866, 3.433], ["Cu", 6.8, 2.501, 3.55], ["Al", 7.949, 7.854, 3.654], ["Al", 2.527, 5.848, 3.691], ["Al", 10.984, 8.372, 4.021], ["Al", 5.59, 6.481, 4.124], ["Al", 5.447, 9.793, 4.173], ["Cu", 3.064, 0.567, 4.271], ["Cu", 9.756, 6.178, 4.347], ["Al", 7.332, 0.156, 4.421], ["Al", 0.593, 0.848, 4.882], ["Cu", 12.887, 9.937, 4.915], ["Al", 8.595, 10.289, 5.0], ["Cu", 6.193, 4.244, 5.171], ["Al", 5.003, 1.958, 5.199], ["Al", 10.377, 3.82, 5.284], ["Al", 3.548, 7.491, 5.648], ["Al", 3.827, 4.526, 5.852], ["Al", 7.965, 2.574, 5.871], ["Al", 7.793, 5.904, 5.899], ["Cu", 2.586, 2.234, 6.002], ["Cu", 9.124, 7.983, 6.008], ["Al", 6.507, 8.424, 6.043], ["Al", 11.094, 6.229, 6.403], ["Al", 11.046, 9.417, 6.465], ["Al", 6.409, 11.224, 6.689], ["Cu", 8.723, 0.247, 6.722], ["Cu", 6.265, 0.35, 6.757], ["Al", 4.098, 9.626, 7.171], ["Cu", 1.939, 4.078, 7.453], ["Al", 10.326, 2.006, 7.466], ["Al", 5.069, 6.544, 7.602], ["Al", 4.494, 1.728, 7.827], ["Al", 8.545, 9.843, 7.84], ["Al", 6.704, 4.213, 7.845], ["Cu", 7.459, 7.434, 7.874], ["Cu", 2.552, 7.757, 7.895], ["Cu", 4.286, 4.17, 8.461], ["Cu", 6.145, 9.572, 8.508], ["Al", 7.749, 1.826, 8.522], ["Al", 9.827, 7.461, 8.576], ["Al", 9.81, 4.34, 8.902], ["Al", 11.732, 10.098, 8.938], ["Cu", 6.027, 0.202, 9.287], ["Al", 4.362, 11.252, 9.295], ["Al", 2.424, 5.637, 9.322], ["Cu", 8.017, 5.774, 9.424], ["Al", 2.479, 2.53, 9.515], ["Al", 4.326, 8.114, 9.69], ["Al", 3.592, 0.072, 9.976], ["Cu", 9.803, 2.139, 10.038], ["Al", 5.547, 5.694, 10.122], ["Cu", 11.657, 7.896, 10.215], ["Al", 5.523, 2.589, 10.225], ["Al", 7.433, 8.159, 10.272], ["Al", 9.719, 9.468, 10.801], ["Al", 7.884, 3.726, 10.806], ["Cu", 5.621, 9.833, 10.913], ["Cu", 3.735, 4.198, 10.94], ["Al", 7.957, 0.653, 11.041], ["Al", 9.871, 6.275, 11.129], ["Al", 11.037, 3.888, 11.579], ["Al", 12.872, 9.667, 11.615], ["Cu", 5.508, 0.439, 11.659], ["Cu", 7.406, 6.08, 11.738], ["Al", 1.322, 0.794, 11.856], ["Al", 3.178, 6.482, 11.924], ["Al", 3.661, 2.047, 12.313], ["Al", 5.549, 7.713, 12.347], ["Cu", 9.224, 2.356, 12.457], ["Cu", 11.065, 8.063, 12.512], ["Al", 7.457, 10.229, 12.607], ["Al", 5.587, 4.511, 12.677], ["Al", 6.758, 2.145, 13.098], ["Al", 8.602, 7.851, 13.127], ["Cu", 4.99, 10.017, 13.235], ["Cu", 3.11, 4.336, 13.266], ["Al", 10.519, 10.38, 13.37], ["Al", 8.68, 4.663, 13.404], ["Al", 9.171, 0.243, 13.876], ["Al", 11.025, 5.929, 13.906], ["Cu", 4.944, 0.612, 14.006], ["Cu", 6.806, 6.288, 14.041], ["Al", 1.304, 2.771, 14.163], ["Al", 3.172, 8.456, 14.166], ["Al", 2.479, 0.399, 14.649], ["Al", 4.335, 6.074, 14.688], ["Cu", 8.624, 2.557, 14.794], ["Cu", 10.485, 8.249, 14.808], ["Al", 4.407, 2.926, 14.937], ["Al", 6.281, 8.611, 14.952], ["Al", 8.62, 9.858, 15.426], ["Al", 6.751, 4.161, 15.448], ["Cu", 4.389, 10.194, 15.562], ["Cu", 2.528, 4.509, 15.591], ["Al", 6.824, 1.001, 15.707], ["Al", 8.683, 6.678, 15.719]], "upper_crystal": {"fills_the_heights_above_A": 15.959, "vectors_A": [[1.8586, 5.6822, 0.0], [-7.9292, 5.6822, 0.0], [-2.4128, 3.9116, 1.5488]], "atoms_A": [["Cu", 0.701, 8.247, 14.797], ["Cu", 0.115, 8.43, 17.12], ["Al", -2.351, 10.227, 12.61], ["Al", 1.923, 9.99, 16.21], ["Al", 0.748, 10.374, 13.388], ["Al", -1.176, 9.844, 15.432]]}}, "run_times": ["r²SCAN relaxation of the bulk, in our DFT code (6 atoms): 52 s on 16 vCPUs (AMD EPYC).", "r²SCAN relaxation of the two strained crystals, in our DFT code (6 atoms): 33 s on one H100.", "search for the boundary's low forms, on the learned potentials NEP89, PET-MAD-XS and PET-MAD, 5 runs: 5,643 to 5,699 s each on 32 vCPUs (AMD EPYC, Intel Xeon).", "anneals by molecular dynamics, and relaxations with a learned potential, and not DFT, 2 runs (234 to 246 atoms): 390 to 416 s each on one shared H100.", "r²SCAN relaxation of a form of the boundary, in our DFT code, 15 runs (234 to 246 atoms): 289 to 972 s each on 32 vCPUs (AMD EPYC, Intel Xeon).", "r²SCAN single points of the grains' perfect crystals, in our DFT code (6 atoms): 46 s on 16 vCPUs (Intel Xeon).", "r²SCAN single point of the bicrystal, in our DFT code, 2 runs (234 to 246 atoms): 70 to 84 s each on one H100.", "r²SCAN single points of the grains' perfect crystals, in our DFT code (6 atoms): 21 s on one H100.", "PBEsol relaxation of the bulk, in our DFT code (6 atoms): 36 s on 16 vCPUs (AMD EPYC).", "PBEsol single point of the bicrystal, in our DFT code (246 atoms): 49 s on one H100.", "PBEsol single points of the grains' perfect crystals, in our DFT code (6 atoms): 24 s on one H100.", "RPBE relaxation of the bulk, in our DFT code (6 atoms): 35 s on 16 vCPUs (AMD EPYC).", "RPBE single point of the bicrystal, in our DFT code (246 atoms): 51 s on one H100.", "RPBE single points of the grains' perfect crystals, in our DFT code (6 atoms): 13 s on one H100.", "r²SCAN transmission in our DFT code, 2 runs (347 to 353 atoms): 120 to 138 s each on one H100.", "PBEsol transmission in our DFT code (353 atoms): 95 s on one H100.", "LAK transmission in our DFT code (353 atoms): 180 s on one H100."]}